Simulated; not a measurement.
{"capacitor": "A film of polar (Pca2₁) Hf₀.₅Zr₀.₅O₂ (001), 8 cation planes thick, at the polar bulk's lattice, between W(110) electrodes, with 1/6 O removed for each outermost cation at the top face", "model": "It's a periodic stack at 0 K, which starts as one domain with abrupt, coherent interfaces, though the search may move their outermost anions. One slab of the electrode joins the film's top to the next image's bottom, which shorts the capacitor. The cell's area is 79.2 Å², each plane has 6 of the film's cations, and the electrodes are strained onto it. The alloy is one ordered arrangement, with the same composition in every layer, so its gap can differ from a random alloy's. Unless a change is named, the film starts stoichiometric, with each face ending in half of a plane of O, one for each outermost cation. Polarisation is counted from the cubic fluorite's, with every O kept between its two planes of cations.", "method": "Plane-wave PAW DFT in VASP 6.6.1 at 520 eV, with 2 irreducible k-points, Gaussian smearing of 0.15 eV and no spin. For each face the learned potential PET-MAD proposed structures, from a basin-hopping search of the registry and the outermost atoms' places, at one orientation of the electrode. Where it found several low ones, they were ranked by three DFT steps each, in a film of 6 cation planes whose middle was held as in the bulk. The whole stack's atoms and its third cell vector were then relaxed in r²SCAN+rVV10, with PET-MAD proposing the steps. Every other method is a single point on that structure. A barrier is the distance from the Fermi level to the film's band edge, extrapolated to its outermost cations along the straight line of the electrostatic potential at its middle's atoms, whose slope is the field. In a polar (001) fluorite that line is fitted with a tail from each face, which falls to 31% a plane, so its field is the one that the middle would have without the faces' distortions. r²SCAN+rVV10's edges are those of a crystal that repeats the film's middle, on a Γ-centred mesh and without spin–orbit coupling. Each other method's edges are those, moved by its difference from r²SCAN+rVV10 in the bulk. r²SCAN+rVV10, PBEsol, LDA and RPBE, whose gaps are too small, are each self-consistent in the whole stack, as is TASK, whose gap is wider. The values with HSE06's edges keep r²SCAN+rVV10's potential and Fermi level in the stack. The polarisation is the Berry phase of the crystal that repeats the middle, and the displacement field adds the electrons' response to the film's field, by PBEsol's optical permittivity. A layer's offset is null where it lacks a fifth or more of the bulk's anions. A contact is a pair within 1.2 times the sum of its covalent radii, and isn't a bond where anions lie between two metals.", "known_errors": "These ideal interfaces miss our marks against measured ones, which are rough, oxidised and full of defects. Our 52 barriers with HSE06's edges are a mean of 0.6 eV (28%) off, counting three that we couldn't calculate as wholly wrong, and their changes between electrodes 0.47 eV (94%), with 71% of signs right. In GaN the Fermi level always came out too near the valence band, by up to 1.2 eV. In our own tests, HSE06 in the whole stack differed from its edges alone by a mean of 0.15 eV, and by up to 0.7 (25%). An electrode twice as thick moved two stacks' barriers by up to 0.07 eV (3%), and Quantum ESPRESSO matched VASP's PBEsol barriers to a mean of 0.01 eV (under 1%). The barriers' changes on switching also miss our mark. Eight are a mean of 0.7 eV (130%) from measured ones, which is worse than guessing no change. SrRuO₃'s screening length on BaTiO₃ is 2.1 and 3.4 times two measured ones. An electrode twice as thick moved two stacks' changes by 0.05 eV (14 and 10%). The four built-in voltages that we checked against measurements were a mean of 1.3 V (about 190%) off, and two had the wrong sign. These energies have no measured values to be checked against. Faces of nearly the same energy can have very different barriers, and the search can miss a lower one. Between HfO₂, Hf₀.₅Zr₀.₅O₂ and ZrO₂ on one electrode, beyond the usual shift between those films, 30% of the barriers differed by over 0.25 eV (14% of their mean), and the worst by 2.5 eV, which can reverse the change on switching. So such a difference may come from the face that was found, and not from the film or electrode.", "numerical_checks": {"polarised_upwards": "The relaxation took 8 DFT points, and left a largest force of 0.027 eV/Å. With the faces' tails fitted, r²SCAN+rVV10's voltage across the film, as the top's barrier less the bottom's, is 0.33 V, where a plain line gives 0.15. A single point with spin ended with no moment over 0.05 µB. A finer k-mesh moves PBEsol's barriers by up to 0.022 eV (0.6% of its gap), and the voltage across the film from 0.305 to 0.289 V (by 6%).", "polarised_downwards": "The relaxation took 6 DFT points, and left a largest force of 0.022 eV/Å. With the faces' tails fitted, r²SCAN+rVV10's voltage across the film, as the top's barrier less the bottom's, is -0.54 V, where a plain line gives -0.33. A single point with spin ended with no moment over 0.05 µB. A finer k-mesh moves PBEsol's barriers by up to 0.017 eV (0.4% of its gap), and the voltage across the film from -0.493 to -0.489 V (by 1%)."}, "the_film's_bulk": {"lattice": "stress-free", "atoms_in_its_cell": 12, "that_cell's_r²SCAN+rVV10_edges_A": [5.245, 5.035, 5.057], "angles_deg": [90.0, 90.0, 90.0], "gaps_eV": {"r²SCAN+rVV10": 4.59, "PBEsol": 4.03, "LDA": 3.97, "RPBE": 4.14, "TASK": 5.33, "HSE06": 5.75}, "the_polar_phase's_r²SCAN+rVV10_polarisation_across_the_film_uC_per_cm2": 54.7, "its_PBEsol_optical_permittivity": 5.22}, "the_electrodes": {"crystal": "bcc W", "face": "W(110)", "r²SCAN+rVV10_bulk_a_b_c_A": [3.153, 3.153, 3.153], "principal_strains_to_fit_the_film_percent": [2.1, 0.3], "atomic_planes": 5, "atoms_in_its_first_plane": {"W": 11}}, "on_switching": {"about": "Each polarity has its own lowest interfaces, so these include any change in their bonding or registry, which a real electrode may not follow. The effective screening length is ε₀ times the barrier's change over the displacement field's, and is negative where that bonding outweighs the imperfect screening.", "the_bottom_electrode": {"electron_barrier_with_the_polarisation_pointing_away_less_towards_it_eV": {"r²SCAN+rVV10": -0.49, "PBEsol": -0.46, "LDA": -0.44, "RPBE": -0.46, "TASK": -0.53, "the_methods_agree_in_sign": "yes", "PBEsol_on_a_finer_k-mesh": -0.45}, "r²SCAN+rVV10_effective_screening_length_A": -0.037}, "the_top_electrode": {"electron_barrier_with_the_polarisation_pointing_away_less_towards_it_eV": {"r²SCAN+rVV10": -0.38, "PBEsol": -0.34, "LDA": -0.34, "RPBE": -0.36, "TASK": -0.42, "the_methods_agree_in_sign": "yes", "PBEsol_on_a_finer_k-mesh": -0.33}, "r²SCAN+rVV10_effective_screening_length_A": -0.028}, "built-in_voltage_as_the_top's_electron_barrier_less_the_bottom's_interpolated_to_no_displacement_field_V": {"r²SCAN+rVV10": -0.09, "PBEsol": -0.09, "LDA": -0.09, "RPBE": -0.09, "TASK": -0.1, "the_methods_agree_in_sign": "yes"}, "mean_of_the_two_electron_barriers_upwards_less_downwards_eV": {"r²SCAN+rVV10": -0.06, "PBEsol": -0.06, "LDA": -0.05, "RPBE": -0.05, "TASK": -0.06, "the_methods_agree_in_sign": "yes"}, "energy_polarised_upwards_less_downwards_J_per_m2": {"r²SCAN+rVV10": 0.09, "PBEsol": 0.09, "LDA": 0.09, "RPBE": 0.09, "the_methods_agree_in_sign": "yes", "PBEsol_on_a_finer_k-mesh": 0.08}, "r²SCAN+rVV10_voltage_on_the_top_electrode_that_would_make_both_equally_stable_to_first_order_V": -0.07}, "what_the_change_does": {"about": "These are against the same capacitor with no change. The changed face was searched afresh, so they include any change in its reconstruction or registry, which can outweigh a small change's own effect. The O goes to O₂ at 0 K, with no zero-point energy or correction of the molecule's binding.", "without_the_change": "It stays polar, with 107% of the bulk's polarisation across its middle.", "polarised_upwards": {"outcome": "It stays polar, with 105% of the bulk's polarisation across its middle.", "shift_of_the_top's_electron_barrier_eV": {"r²SCAN+rVV10": -0.16, "PBEsol": -0.15, "LDA": -0.15, "RPBE": -0.14, "TASK": -0.17, "the_methods_agree_in_sign": "yes"}, "energy_of_the_change_eV_for_each_atom_removed": {"r²SCAN+rVV10": 4.84, "PBEsol": 4.54, "LDA": 5.03, "RPBE": 3.95, "the_methods_agree_in_sign": "yes", "PBEsol_on_a_finer_k-mesh": 4.52}}, "polarised_downwards": {"outcome": "It stays polar, with 108% of the bulk's polarisation across its middle.", "shift_of_the_top's_electron_barrier_eV": {"r²SCAN+rVV10": -0.06, "PBEsol": -0.05, "LDA": -0.05, "RPBE": -0.05, "TASK": -0.07, "the_methods_agree_in_sign": "too close to tell"}, "energy_of_the_change_eV_for_each_atom_removed": {"r²SCAN+rVV10": 4.4, "PBEsol": 4.11, "LDA": 4.59, "RPBE": 3.52, "the_methods_agree_in_sign": "yes", "PBEsol_on_a_finer_k-mesh": 4.13}}}, "polarised_upwards": {"outcome": "It stays polar, with 105% of the bulk's polarisation across its middle.", "between_the_outermost_cation_planes_A": 17.6, "barriers_at_the_bottom_and_top_eV": {"HSE06's edges on r²SCAN+rVV10's line-up": {"for_electrons": [1.97, 2.3], "for_holes": [3.81, 3.48]}, "r²SCAN+rVV10": {"for_electrons": [1.55, 1.88], "for_holes": [3.07, 2.74]}, "PBEsol": {"for_electrons": [1.29, 1.6], "for_holes": [2.76, 2.46]}, "LDA": {"for_electrons": [1.24, 1.53], "for_holes": [2.76, 2.47]}, "RPBE": {"for_electrons": [1.36, 1.68], "for_holes": [2.81, 2.49]}, "TASK": {"for_electrons": [1.87, 2.23], "for_holes": [3.49, 3.12]}, "PBEsol_on_a_finer_k-mesh": {"for_electrons": [1.31, 1.6], "for_holes": [2.74, 2.45]}}, "upward_field_in_the_film_MV_per_cm": {"r²SCAN+rVV10": 1.9, "PBEsol": 1.7, "LDA": 1.7, "RPBE": 1.8, "TASK": 2.1}, "r²SCAN+rVV10_in_the_middle": {"upward_polarisation_of_its_structure_at_no_field_uC_per_cm2": 57.5, "upward_displacement_field_uC_per_cm2": 58.4, "strain_across_the_film_percent": -0.2}, "r²SCAN+rVV10_cation_planes_from_the_bottom": {"height_A": [0.0, 2.5, 5.03, 7.56, 10.09, 12.61, 15.12, 17.6], "cations'_offset_above_their_layer's_anions_A": [null, 0.29, 0.3, 0.3, 0.31, 0.31, 0.31, null], "that_offset_in_the_bulk_A": [0.29, 0.29, 0.29, 0.29, 0.29, 0.29, 0.29, 0.29], "states_at_the_Fermi_level_per_eV_and_cation": [0.11, 0.0056, 0.00031, 2.6e-05, 6.4e-05, 0.00088, 0.011, 0.24], "cations'_mean_Bader_charge_e": [2.45, 2.67, 2.67, 2.67, 2.67, 2.67, 2.66, 2.21]}, "r²SCAN+rVV10_interfaces": {"bottom": {"outermost_cations_to_the_electrode's_first_plane_A": 2.8, "that_plane's_buckling_A": 0.23, "outermost_non-metals'_heights_beyond_those_cations_A": {"O": [1.13, 1.2, 1.23, 1.38, 1.38, 1.48]}, "contacts_from_the_film_to_the_electrode": [{"pair": "O–W", "per_nm2": 18.9, "shortest_and_mean_A": [2.07, 2.18]}, {"pair": "Zr–W", "per_nm2": 13.9, "shortest_and_mean_A": [2.94, 3.41]}, {"pair": "Hf–W", "per_nm2": 15.1, "shortest_and_mean_A": [2.95, 3.52]}], "Bader_charge_of_the_electrode's_nearer_half_e_per_nm2": 3.23, "outermost_non-metals'_mean_Bader_charges_e": {"O": -1.25}, "search": "PET-MAD relaxed 192 structures, and DFT tried 4. In J/m² over the chosen one they had 0.00, 0.04, 0.20, 0.16 in r²SCAN+rVV10, roughly, and 0.00, 0.04, 0.13, 0.14 on PET-MAD."}, "top": {"outermost_cations_to_the_electrode's_first_plane_A": 2.51, "that_plane's_buckling_A": 0.31, "outermost_non-metals'_heights_beyond_those_cations_A": {"O": [0.26, 0.3, 0.38, 0.47, 0.85]}, "contacts_from_the_film_to_the_electrode": [{"pair": "O–W", "per_nm2": 7.6, "shortest_and_mean_A": [2.03, 2.11]}, {"pair": "Zr–W", "per_nm2": 15.1, "shortest_and_mean_A": [2.79, 3.23]}, {"pair": "Hf–W", "per_nm2": 15.1, "shortest_and_mean_A": [2.79, 3.27]}], "Bader_charge_of_the_electrode's_nearer_half_e_per_nm2": -1.02, "outermost_non-metals'_mean_Bader_charges_e": {"O": -1.26}, "search": "PET-MAD relaxed 192 structures, and DFT tried 4. In J/m² over the chosen one they had 0.00, 0.01, 0.13, 0.12 in r²SCAN+rVV10, roughly, and 0.00, 0.00, 0.05, 0.10 on PET-MAD."}}, "r²SCAN+rVV10_structure": {"formula": "O95Hf24Zr24W55", "cell_A": [[5.245, 0.0, 0.0], [0.005, 15.105, 0.0], [0.636, 3.124, 31.716]], "only_these_atoms_are_printed": "those from 0.7 Å inside the outermost cations' planes to 3.7 Å outside", "atoms_x_y_z_A": "W 3.41 3.07 -2.92; W 2.11 11.37 -2.91; W 0.65 4.58 -2.90; W 3.89 0.51 -2.86; W 4.94 10.06 -2.85; W 0.98 1.79 -2.75; W 1.52 14.26 -2.74; W 2.46 8.52 -2.74; W 2.98 5.83 -2.73; W 0.03 7.15 -2.71; W 4.40 12.70 -2.69; O 1.36 10.00 -1.48; O 4.20 8.73 -1.38; O 3.35 14.22 -1.38; O 0.68 3.36 -1.23; O 3.29 4.25 -1.20; O 0.57 13.38 -1.13; Zr 2.43 12.67 -0.05; Hf 5.04 4.92 -0.04; Zr 2.40 2.61 -0.03; Hf 5.07 15.05 -0.01; Zr 2.53 7.55 0.03; Hf 5.10 10.03 0.10; O 0.76 6.62 0.62; O 3.39 11.00 0.66; O 3.38 0.94 0.68; Hf 5.25 12.62 17.57; Zr 2.66 10.01 17.57; Zr 2.74 0.10 17.58; Hf 0.17 2.65 17.59; Hf 0.07 7.74 17.65; Zr 2.82 4.79 17.67; O 2.13 2.03 17.86; O 4.75 0.76 17.90; O 3.37 11.86 17.99; O 4.15 6.20 18.08; O 1.50 6.36 18.46; W 2.16 2.24 19.98; W 4.92 0.72 19.98; W 3.18 11.83 20.00; W 0.79 10.41 20.06; W 4.09 6.31 20.12; W 3.72 9.06 20.14; W 1.38 7.71 20.14; W 1.57 4.94 20.15; W 4.48 3.56 20.16; W 2.63 14.53 20.28; W 0.33 13.15 20.29"}}, "polarised_downwards": {"outcome": "It stays polar, with 108% of the bulk's polarisation across its middle.", "between_the_outermost_cation_planes_A": 17.59, "barriers_at_the_bottom_and_top_eV": {"HSE06's edges on r²SCAN+rVV10's line-up": {"for_electrons": [2.46, 1.92], "for_holes": [3.32, 3.85]}, "r²SCAN+rVV10": {"for_electrons": [2.04, 1.5], "for_holes": [2.58, 3.12]}, "PBEsol": {"for_electrons": [1.75, 1.25], "for_holes": [2.3, 2.8]}, "LDA": {"for_electrons": [1.68, 1.2], "for_holes": [2.32, 2.8]}, "RPBE": {"for_electrons": [1.82, 1.32], "for_holes": [2.34, 2.85]}, "TASK": {"for_electrons": [2.4, 1.81], "for_holes": [2.95, 3.54]}, "PBEsol_on_a_finer_k-mesh": {"for_electrons": [1.76, 1.27], "for_holes": [2.29, 2.78]}}, "upward_field_in_the_film_MV_per_cm": {"r²SCAN+rVV10": -3.1, "PBEsol": -2.8, "LDA": -2.8, "RPBE": -2.9, "TASK": -3.3}, "r²SCAN+rVV10_in_the_middle": {"upward_polarisation_of_its_structure_at_no_field_uC_per_cm2": -59.3, "upward_displacement_field_uC_per_cm2": -60.7, "strain_across_the_film_percent": -0.3}, "r²SCAN+rVV10_cation_planes_from_the_bottom": {"height_A": [0.0, 2.49, 5.0, 7.52, 10.04, 12.57, 15.1, 17.59], "cations'_offset_above_their_layer's_anions_A": [null, -0.32, -0.32, -0.31, -0.31, -0.31, -0.3, null], "that_offset_in_the_bulk_A": [-0.29, -0.29, -0.29, -0.29, -0.29, -0.29, -0.29, -0.29], "states_at_the_Fermi_level_per_eV_and_cation": [0.21, 0.0083, 0.0006, 5e-05, 2.6e-05, 0.00031, 0.0064, 0.12], "cations'_mean_Bader_charge_e": [2.28, 2.66, 2.67, 2.67, 2.67, 2.67, 2.67, 2.4]}, "r²SCAN+rVV10_interfaces": {"bottom": {"outermost_cations_to_the_electrode's_first_plane_A": 2.55, "that_plane's_buckling_A": 0.34, "outermost_non-metals'_heights_beyond_those_cations_A": {"O": [0.3, 0.34, 0.42, 0.45, 0.5, 0.89]}, "contacts_from_the_film_to_the_electrode": [{"pair": "O–W", "per_nm2": 8.8, "shortest_and_mean_A": [2.02, 2.09]}, {"pair": "Zr–W", "per_nm2": 15.1, "shortest_and_mean_A": [2.81, 3.25]}, {"pair": "Hf–W", "per_nm2": 15.1, "shortest_and_mean_A": [2.84, 3.3]}], "Bader_charge_of_the_electrode's_nearer_half_e_per_nm2": -0.12, "outermost_non-metals'_mean_Bader_charges_e": {"O": -1.26}, "search": "PET-MAD relaxed 192 structures, and DFT tried 4. In J/m² over the chosen one they had 0.00, 0.08, 0.11, 0.12 in r²SCAN+rVV10, roughly, and 0.00, 0.07, 0.09, 0.11 on PET-MAD."}, "top": {"outermost_cations_to_the_electrode's_first_plane_A": 2.78, "that_plane's_buckling_A": 0.23, "outermost_non-metals'_heights_beyond_those_cations_A": {"O": [1.2, 1.21, 1.34, 1.37, 1.48]}, "contacts_from_the_film_to_the_electrode": [{"pair": "O–W", "per_nm2": 16.4, "shortest_and_mean_A": [2.08, 2.18]}, {"pair": "Hf–W", "per_nm2": 15.1, "shortest_and_mean_A": [2.95, 3.5]}, {"pair": "Zr–W", "per_nm2": 13.9, "shortest_and_mean_A": [2.95, 3.39]}], "Bader_charge_of_the_electrode's_nearer_half_e_per_nm2": 2.14, "outermost_non-metals'_mean_Bader_charges_e": {"O": -1.26}, "search": "PET-MAD relaxed 192 structures, and DFT tried 4. In J/m² over the chosen one they had 0.02, 0.00, 0.08, 0.12 in r²SCAN+rVV10, roughly, and -0.00, 0.00, 0.01, 0.03 on PET-MAD."}}, "r²SCAN+rVV10_structure": {"formula": "O95Hf24Zr24W55", "cell_A": [[5.245, 0.0, 0.0], [0.005, 15.105, 0.0], [-0.281, 3.599, 31.715]], "only_these_atoms_are_printed": "those from 0.7 Å inside the outermost cations' planes to 3.7 Å outside", "atoms_x_y_z_A": "W 4.98 6.96 -2.73; W 2.65 5.61 -2.72; W 1.58 11.11 -2.59; W 0.78 1.49 -2.59; W 3.69 0.12 -2.58; W 3.90 12.45 -2.56; W 1.17 13.85 -2.56; W 2.03 8.29 -2.47; W 4.50 9.76 -2.42; W 0.34 4.31 -2.41; W 3.10 2.82 -2.40; O 3.76 13.84 -0.89; O 1.12 13.94 -0.50; O 1.89 8.30 -0.45; O 4.47 9.43 -0.42; O 0.50 4.30 -0.34; O 3.12 3.04 -0.30; Zr 2.42 0.27 -0.08; Hf 5.13 12.47 0.00; Zr 2.54 10.18 0.01; Hf 5.07 2.41 0.01; Zr 2.49 4.97 0.02; Hf 5.22 7.60 0.04; O 1.87 4.14 16.91; O 1.86 14.16 16.93; O 4.49 8.49 16.97; Hf 0.15 5.09 17.49; Zr 2.72 7.57 17.56; Hf 0.22 10.19 17.62; Zr 2.77 2.46 17.62; Hf 0.17 0.05 17.63; Zr 2.85 12.50 17.63; O 1.99 10.86 18.79; O 4.60 11.76 18.80; O 1.85 0.93 18.93; O 1.13 6.36 18.96; O 3.95 5.12 19.08; W 3.76 0.99 20.27; W 0.04 7.96 20.27; W 2.31 9.29 20.30; W 4.31 13.33 20.31; W 0.93 2.37 20.31; W 2.86 6.56 20.33; W 1.38 14.64 20.42; W 0.39 5.04 20.42; W 3.28 3.69 20.45; W 4.65 10.54 20.49; W 1.88 12.06 20.50"}}, "run_times": ["r²SCAN+rVV10 relaxation of the film's bulk crystal in VASP (12 atoms): 974 s on 32 vCPUs (AMD EPYC).", "r²SCAN+rVV10, PBEsol, LDA, RPBE, TASK band edges of the film's bulk crystal in VASP (12 atoms): 110 s on 32 vCPUs (AMD EPYC).", "HSE06 band edges of the film's bulk crystal in VASP (12 atoms): 2,856 s on 32 vCPUs (AMD EPYC).", "r²SCAN+rVV10 Berry phases and PBEsol optical permittivity of the film's bulk crystal in VASP (12 atoms): 1,084 s on 32 vCPUs (AMD EPYC).", "r²SCAN+rVV10 relaxation of an electrode's bulk crystal in VASP (2 atoms): 181 s on 16 vCPUs (AMD EPYC).", "r²SCAN+rVV10 relaxation and single points of a molecule in VASP (2 atoms): 313 s on 16 vCPUs (AMD EPYC).", "search for an interface's structure with the learned potential PET-MAD, 4 runs (126 to 127 atoms): 578 to 810 s each on 32 vCPUs (AMD EPYC, Intel Xeon).", "first relaxation of a capacitor with the learned potential PET-MAD, 18 runs (162 to 199 atoms): 12 to 116 s each on 8 vCPUs (AMD EPYC, Intel Xeon).", "r²SCAN+rVV10 relaxation of a capacitor in VASP, with steps from PET-MAD, 18 runs (162 to 199 atoms): 1,349 to 5,768 s each on 32 vCPUs (AMD EPYC, Intel Xeon).", "r²SCAN+rVV10 single point of a capacitor in VASP, with Bader charges by critic2, 3 runs (198 to 199 atoms): 1,251 to 2,313 s each on 32 vCPUs (AMD EPYC, Intel Xeon).", "PBEsol, LDA, RPBE single points of a capacitor in VASP, 3 runs (198 to 199 atoms): 1,116 to 1,621 s each on 32 vCPUs (AMD EPYC, Intel Xeon).", "PBEsol single point of a capacitor in VASP, 3 runs (198 to 199 atoms): 1,256 to 2,415 s each on 32 vCPUs (AMD EPYC).", "r²SCAN+rVV10 single point of a capacitor with spin in VASP, 3 runs (198 to 199 atoms): 2,469 to 6,027 s each on 32 vCPUs (AMD EPYC).", "TASK single point of a capacitor in VASP, 3 runs (198 to 199 atoms): 1,175 to 2,053 s each on 32 vCPUs (AMD EPYC, Intel Xeon).", "r²SCAN+rVV10 band edges and Berry phase of a crystal that repeats the film's middle in VASP, 3 runs (12 atoms): 74 to 86 s each on 32 vCPUs (AMD EPYC, Intel Xeon).", "tighter r²SCAN+rVV10 single point of a capacitor with spin in VASP (199 atoms): 4,264 s on 32 vCPUs (AMD EPYC)."]}